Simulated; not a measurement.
{"formula": "CoPd8", "space_group": "I4/mmm", "property": "magnetocrystalline anisotropy and orbital moments", "method": {"name": "r²SCAN with spin–orbit coupling, in the projected form, by second variation, summed by tetrahedra", "program": "dft", "known_error": "On 20 ferromagnetic metals in our tests, given their measured structures and orders, it had the measured easy direction for 16 and the anisotropy constant within a factor of two for 10, but another order can reverse its sign. r²SCAN has no unique form for spins that can tilt. On 60 random magnets with small cells, in the DFT code but with smearing, older PAW data and coarser k-meshes, the spin–orbit part in its multicollinear form, which we trust less, differed from the projected form's by a median of 21%, and had the other sign for 6. In the projected form, second variation came within 10% of self-consistent runs for 56 of the 58 of those that had both."}, "notes": ["The anisotropy field is 2K/M, the magnetic hardness is √(K/μ₀M²), and the bound on the energy product is for a coercivity as large as that field.", "The anisotropy is for 0 K, and includes the dipolar energy. We haven't tested the orbital moments against measurements.", "An element's sites are numbered as they come in the structure.", "The remaining notes are on the crystal's structure and ground state.", "r²SCAN can give a metal moments that are too large, or that the real one lacks, and can choose the wrong order."], "values": {"anisotropy_constant_MJ_per_m3": 0.25, "anisotropy_energy_meV_per_magnetic_atom": 0.21, "easy_axis": "c", "direction_is_clear_of_the_k_point_error": true, "anisotropy_field_T": 1.5, "magnetic_hardness_parameter": 1.32, "bound_on_the_energy_product_kJ_per_m3": 37, "spin_magnetisation_T": 0.43, "orbital_moments_μB": {"spins along c": {"Co": 0.09, "Pd1": 0.04, "Pd2": 0.037}, "spins along [110]": {"Co": 0.084, "Pd1": 0.036, "Pd2": 0.042}}}, "structure": {"cell": {"a": 8.248, "c": 3.873}, "sites": [["Co", "2a", 0, 0, 0], ["Pd", "8h", 0.3368, 0.3368, 0], ["Pd", "8i", 0.3296, 0, 0]], "relaxed_in": "r²SCAN", "starting_structure": "a calculated one from the Open Quantum Materials Database"}, "ground_state": {"method": "r²SCAN", "program": "dft", "energy_above_hull_meV_per_atom": 0, "magnetic_order": "ferromagnetic"}, "notes_on_the_results": {"notes": ["Spin–orbit coupling is added to the collinear state by second variation. In r²SCAN the spin moments within atomic spheres are Co 2.37, Pd1 0.34, Pd2 0.34 μB. The magnetic atoms are taken to be those of Co.", "The easy axis is c. Spins at right angles to it, along [110], cost 0.209 meV per magnetic atom more, so K = 0.254 MJ/m³, to within about 0.081 from the k-points and how they are summed. Within the plane, [110] is easier than a by 0.075 meV per magnetic atom.", "In meV per magnetic atom, the energy along [110] less that along c is made of +0.263 from spin–orbit coupling in second variation with smearing, −0.063 from removing the smearing and +0.008 from the dipolar fields between the atoms (without a sample's shape). Half the change in each element's spin–orbit energy is Co +0.112, Pd +0.062. That splits what two elements cause together equally between them, and would add up to the first part if second order were exact. Here the shares add up to +0.175, which is far from it, so they are at best a rough guide to which element causes the anisotropy.", "Orbital moments are means over a site's atoms, projected on orthogonalised (Löwdin) atomic orbitals, in second variation, and positive where parallel to the atom's spin.", "The dipolar part is summed over the spin density of the run without spin–orbit coupling. It leaves out each atom's field on itself, taking an atom to be all the points that lie nearest to it.", "In its projected form, r²SCAN sees the spin density only along the direction that is being tested, so a tilt of the spins away from that direction has no exchange field.", "The finest k-mesh has 9,720 points. The directions' energies are summed on it by tetrahedra, which have no smearing but converge more slowly with the k-mesh. The density, the spin and orbital moments and the elements' shares have a Gaussian smearing of 0.1 eV. The PAW data and the cutoff, of 561 eV, are the defaults of the DFT code."]}, "run_times": {"this_property": ["r²SCAN single point (9 atoms, 360 k-points, spin-polarised): 30 s on 4 vCPUs (Intel Xeon).", "NumPy and SciPy, dipolar sum over the spin density: 5 s on 4 vCPUs (Intel Xeon).", "r²SCAN single point with force-theorem magnetic anisotropy, continued from the converged state, 2 runs (9 atoms, 360 k-points, spin-polarised): 4.1 min (2,880-point k-mesh for the non-self-consistent bands) and 8.5 min (9,720-point k-mesh for the non-self-consistent bands) on 4 vCPUs (Intel Xeon).", "Together these used 52 vCPU-minutes."]}}